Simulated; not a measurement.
{"formula": "CaRh3Si2", "space_group": "Imma", "property": "plasma frequency and Fermi velocity", "method": {"name": "r²SCAN", "program": "The DFT code and BoltzTraP2 26.3.1", "known_error": "In our tests on 28 metals, its plasma frequencies missed the measured ones by 13% in the median and were mostly too high, most of all in the magnets Fe and FeSn, at 1.7 and 2.6 times the measured."}, "notes": ["BoltzTraP2 interpolated the bands from 3564 irreducible k-points. The sums over the Fermi surface are at 300 K, without spin–orbit coupling. The plasma frequency is Drude's, unscreened. All electrons are taken to have one mean free path λ, which isn't calculated. Correlations that make electrons heavier are left out."], "caution": "The crystal's structure or ground state is in some doubt; see the notes after the results.", "values": {"plasma_frequency_eV": 4.31, "rms_fermi_velocity_1e5_m_per_s": 5.79, "resistivity_times_mean_free_path_1e-16_ohm_m2": 16.3, "lowest_plasma_frequency_eV": 2.15, "highest_plasma_frequency_eV": 6.68, "resistivity_times_mean_free_path_along_best_axis_1e-16_ohm_m2": 7.31, "resistivity_times_mean_free_path_along_worst_axis_1e-16_ohm_m2": 50.2}, "structure": {"cell": {"a": 7.028, "b": 9.691, "c": 5.592}, "sites": [["Ca", "4e", 0, 0.25, 0.7188], ["Rh", "4c", 0.25, 0.25, 0.25], ["Rh", "8f", 0.2844, 0, 0], ["Si", "8h", 0, 0.0775, 0.198]], "relaxed_in": "r²SCAN", "starting_structure": "a calculated one, made by putting other elements into a structure from the Materials Project or the Crystallography Open Database and relaxing it with the learned potential PET-OMat"}, "ground_state": {"method": "r²SCAN", "program": "dft", "energy_above_hull_meV_per_atom": 0, "magnetic_order": "none"}, "notes_on_the_results": {"notes": ["The plasma frequency is 6.68 eV along a, 2.56 along b and 2.15 along c, with a root mean square of 4.31. On their own k-mesh, these sums have 0.34 states per eV and atom at the Fermi level.", "The resistivity times λ is 7.31 × 10⁻¹⁶ Ω m² along a, 37.0 along b and 50.2 along c, with a harmonic mean of 16.3.", "The remaining notes are on the crystal's structure and ground state.", "Learned potentials relaxed some other structures of this formula and put them higher, and DFT didn't calculate them, so one may still be lower."]}, "run_times": {"this_property": ["r²SCAN single point with band energies, 12 runs (12 atoms, 240 k-points): from 10 s (bands at 100 k-points) to 37 s (bands at 1,188 k-points) on 16 vCPUs (AMD EPYC), summing to 4.1 min.", "BoltzTraP2, band interpolation and Boltzmann transport, 4 runs (12 atoms): from 6 s (6 bands, 188 irreducible k-points) to 11 s (6 bands, 1,269 irreducible k-points) on 4 vCPUs (AMD EPYC), summing to 30 s.", "BoltzTraP2, band interpolation and Boltzmann transport (12 atoms, 6 bands, 3,564 irreducible k-points): 44 s on 32 vCPUs (Intel Xeon).", "Together these used 92 vCPU-minutes."]}}